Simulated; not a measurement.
{"formula": "Au2GaBi", "space_group": "Pmmn", "property": "Bader charges", "method": {"name": "r²SCAN, with Bader's analysis of the density", "program": "our DFT code", "known_error": "In our tests on over 100 crystals, our DFT code's and VASP's mean charges of an element differed by 0.01 e in the median, and by about 0.3 e at most, in perchlorates, where our DFT code's match a calculation with all the electrons."}, "notes": ["A Bader charge is not an oxidation state: in a salt it's usually smaller, and in an alloy it also counts how the atoms share the space.", "Our own script averages the atoms' charges, and gives any maximum of the density on a bond between two like atoms of a non-metal or metalloid to those atoms.", "Electrons between the atoms, as in an electride, count as an atom's unless the density has a maximum there.", "The values leave out spin–orbit coupling."], "structure": {"origin_choice": 2, "cell": {"a": 4.158, "b": 5.557, "c": 7.697}, "sites": [["Au", "4e", 0.25, 0.503, 0.2095], ["Ga", "2a", 0.25, 0.25, 0.9184], ["Bi", "2b", 0.25, 0.75, 0.5773]], "relaxed_in": "r²SCAN", "starting_structure": "a calculated one from the Alexandria database"}, "values": {"mean_charges_e": {"Au": -0.57, "Ga": 0.71, "Bi": 0.44}, "mean_basin_volumes_Å3": {"Au": 23.3, "Ga": 15.0, "Bi": 27.4}}, "ground_state": {"method": "r²SCAN", "program": "our DFT code", "energy_above_hull_meV_per_atom": 26, "magnetic_order": "none"}, "run_times": {"this_property": ["Our DFT code, r²SCAN single point with Bader charges (8 atoms, 490 k-points): 25 s on 4 vCPUs (AMD EPYC)."]}}